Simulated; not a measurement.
{"formula": "Ti3O5", "space_group": "C2/c", "property": "magnetic ground state among collinear orders", "method": {"name": "r²SCAN+U (U = 1.4 eV on Ti)", "program": "dft", "known_error": "On oxides and halides with a U in our tests, it told rightly whether a magnet has a net moment or is an antiferromagnet in 158 of 184, missed measured ordered moments by 0.3 μB on average, and gave an order to 10 of 11 that really have none. Its competing phases and elements may have used one too. Put on one zero, their energies agreed within 0.13 meV per atom in nine of ten, but about one magnetic run in fifty ended in another state."}, "notes": ["The moments are spins alone, and a site's is that within a sphere whose radius is about 0.4 of its atom's shortest bond.", "A label such as Ti1 counts that element's sites, in the structure's order.", "A real form can lie above another if it is made at high pressure or temperature. DFT can also misrank two forms, as r²SCAN puts rutile above anatase, and hcp Co above bcc.", "A U can give moments to a compound with one d electron that really has none, as it does the metal SrVO₃, and VO₂, whose ions really pair."], "caution": "Some of these results are doubtful; see the notes after them.", "structure": {"cell": {"a": 10.406, "b": 5.056, "c": 7.191, "beta": 112.79}, "sites": [["Ti", "4a", 0, 0, 0], ["Ti", "8f", 0.1324, 0.4899, 0.227], ["O", "4e", 0, 0.1877, 0.25], ["O", "8f", 0.0744, 0.3348, 0.942], ["O", "8f", 0.1849, 0.1469, 0.6538]], "relaxed_in": "r²SCAN+U (U = 1.4 eV on Ti)", "starting_structure": "a measured one from the Crystallography Open Database"}, "values": {"magnetic_order": "ferromagnetic", "kind_of_order_is_decided_in_this_method": false, "net_moment_μB_per_formula_unit": 2.0, "magnetisation_T": 0.27, "site_moments_μB": {"Ti1": 0.18, "Ti2": 0.61}, "list_of_orders": [{"order": "parallel spins", "energy_meV_per_magnetic_atom": 0}, {"order": "spins opposed in all of the Ti2–Ti2 pairs at 2.90 Å, all at 3.36 Å and all at 3.44 Å", "energy_meV_per_magnetic_atom": 1.8}, {"order": "spins opposed in all of the Ti2–Ti2 pairs at 2.90 Å, none at 3.36 Å and none at 3.44 Å", "energy_meV_per_magnetic_atom": 8.2}, {"order": "spins opposed in none of the Ti2–Ti2 pairs at 2.90 Å, none at 3.36 Å and all at 3.44 Å", "energy_meV_per_magnetic_atom": 8.9}]}, "ground_state": {"method": "r²SCAN+U", "program": "dft", "energy_above_hull_meV_per_atom": 14}, "notes_on_the_results": {"notes": ["By their coarse meshes of k-points, the list's energies can be several meV off.", "The crystal lies 14 meV per atom above another structure of this formula, one from our own calculations in space group Cmc2_1.", "The magnetic order is undecided, since the lowest states are too close to rank with confidence. One of them has opposed spins and no net moment, and the values are for another. The pairs that O bridges at over 140° are Ti–O–Ti at 3.81 Å (141°).", "This is the lowest state found from 12 collinear starts. The list's distances and energies, per magnetic atom, are from rougher runs with fewer k-points, on the structure relaxed from parallel spins. With the two compared states relaxed and with the full k-points, the best other state lies 0.5 meV per magnetic atom higher. The list leaves out further states, from +10.9 up. The atoms that count as magnetic here are 2/3 of the Ti.", "The electrons with a U may settle in several states, and this is the lowest that a search found in this cell."]}}